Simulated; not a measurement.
{"formula": "ScNi2In", "space_group": "P6_3/mmc", "property": "plasma frequency and Fermi velocity", "method": {"name": "r²SCAN", "program": "The DFT code and BoltzTraP2 26.3.1", "known_error": "In our tests on 28 metals, its plasma frequencies missed the measured ones by 13% in the median and were mostly too high, most of all in the magnets Fe and FeSn, at 1.7 and 2.6 times the measured."}, "notes": ["BoltzTraP2 interpolated the bands from 5958 irreducible k-points. The sums over the Fermi surface are at 300 K, without spin–orbit coupling. The plasma frequency is Drude's, unscreened. All electrons are taken to have one mean free path λ, which isn't calculated. Correlations that make electrons heavier are left out."], "caution": "The crystal's structure or ground state is in some doubt; see the notes after the results.", "structure": {"cell": {"a": 4.345, "c": 7.613}, "sites": [["Sc", "2a", 0, 0, 0], ["Ni", "4f", "1/3", "2/3", 0.5941], ["In", "2c", "1/3", "2/3", 0.25]], "relaxed_in": "r²SCAN", "starting_structure": "a calculated one from the Open Quantum Materials Database"}, "values": {"plasma_frequency_eV": 3.89, "rms_fermi_velocity_1e5_m_per_s": 3.74, "resistivity_times_mean_free_path_1e-16_ohm_m2": 12.9, "lowest_plasma_frequency_eV": 3.38, "highest_plasma_frequency_eV": 4.75, "resistivity_times_mean_free_path_along_best_axis_1e-16_ohm_m2": 9.17, "resistivity_times_mean_free_path_along_worst_axis_1e-16_ohm_m2": 16.1}, "ground_state": {"method": "r²SCAN", "program": "dft", "energy_above_hull_meV_per_atom": 31, "magnetic_order": "none"}, "notes_on_the_results": {"notes": ["The plasma frequency is 3.38 eV in the ab plane and 4.75 along c, with a root mean square of 3.89. On their own k-mesh, these sums have 0.64 states per eV and atom at the Fermi level.", "The resistivity times λ is 16.1 × 10⁻¹⁶ Ω m² in the ab plane and 9.17 along c, with a harmonic mean of 12.9.", "The remaining notes are on the crystal's structure and ground state.", "Another structure of this formula, one from the Materials Project in space group Fm-3m, lies 23 meV per atom below the crystal."]}, "run_times": {"this_property": ["r²SCAN single point with band energies, 2 runs (8 atoms, 405 k-points): 18 s (bands at 64 k-points) and 25 s (bands at 135 k-points) on 4 vCPUs (AMD EPYC).", "r²SCAN single point with band energies, 13 runs (8 atoms, 405 k-points): from 10 s (bands at 320 k-points) to 20 s (bands at 1,489 k-points) on 16 vCPUs, summing to 3.0 min.", "BoltzTraP2, band interpolation and Boltzmann transport, 5 runs (8 atoms, 6 bands): from 3 s (64 irreducible k-points) to 40 s (2,197 irreducible k-points) on 4 vCPUs (Intel Xeon), summing to 58 s.", "BoltzTraP2, band interpolation and Boltzmann transport (8 atoms, 6 bands, 5,958 irreducible k-points): 3.3 min on 32 vCPUs (Intel Xeon).", "Together these used 2.7 vCPU-hours."]}}